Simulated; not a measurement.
{"film": "amorphous Zn₂SiO₄", "guest": "Ni", "charge": "+2", "method": "Plane-wave PAW DFT in our DFT code, at Γ, in fixed periodic cells with one added atom of the guest. Many starts were proposed by a learned potential, and r²SCAN found every structure here, with a cutoff of 330 eV, coarse grids and a held total spin. Energies are single points at those structures, with a free spin and the program's search for lower electronic states, in r²SCAN, r²SCAN+rVV10 and PBEsol at 570 eV, and in HSE06 and DD-PBE0 at 510 eV. (The cutoffs are smooth, and the program's warnings quote their upper ends, 10% higher.) Another method may prefer another site, spin or path than r²SCAN's. DD-PBE0 is PBE0 with 1/ε∞ of exact exchange, here 0.32. A full shell with a wide gap was tested for a magnetic state only in r²SCAN. There is no spin–orbit coupling, and no thermal or zero-point term. A cell's highest filled and lowest empty Kohn–Sham levels are given where they lie at the guest, shifted for its images, which can put them outside the gap.", "cells": "The film is modelled by 5 periodic cells, with no surface, which were chosen from 8 for a low energy and a wide gap. They were quenched from the melt, with springs to keep hot anions from pairing: 5 by the learned potential NEP89, under 1 GPa, at a median of about 8 K/ps. The learned potential PET-MAD-S 1.6 then annealed each briefly and kept whichever of 320 or more local disturbances lowered it, and r²SCAN+rVV10 relaxed it to zero stress. This record uses 2 of them.", "check_against_measurements": "This film and charge haven't been checked. In the method's main check, which it missed, singly charged ions' barriers in SiO₂ and As₂Se₃ were about a quarter too low. Six looser comparisons were from 56% too low to 31% too high, and four disputed or doubtful measurements were missed by factors of 2 to 9.", "known_errors": "Cells' barriers scatter by a median 21% of their mean. A missed chain leaves a barrier too high, and a missed site too low. Searched twice as hard from another seed, 11 barriers under 2.8 eV moved by a mean of 7% (37% at worst). Higher ones are usually too high: 11 moved by a mean of 12% (39% at worst), mostly downwards. The RPA, at r²SCAN's structures, differed from 113 full shells' barriers by a mean of 4%, and VASP's r²SCAN from 14 barriers by 1%. In cells four times as large, 9 barriers at charge +1 moved by a mean of 1.4%, and 3 other saddles weren't found again. Real films have rarer and deeper traps, and other defects, than a few small cells do.", "film_alone": {"atoms_in_a_cell": {"O": 64, "Si": 16, "Zn": 32}, "density_g_per_cm3": 4.56, "r²SCAN_permittivity_at_Γ_as_a_median_of_three_cells": {"static": 9.92, "optical": 3.15}, "gap_at_Γ_eV": {"r²SCAN": 2.85, "r²SCAN+rVV10": 2.79, "PBEsol": 2.27, "HSE06": 4.15, "DD-PBE0": 5.62}}, "definitions": "A cell's barrier is the highest top on the lowest chain of hops found that takes the guest from its lowest site to a site at least 10 Å away, and counts from the lowest site. The search, in r²SCAN, pulled the guest from the low sites in many directions, ran elastic bands between some of them, converged the saddles that mattered, and relaxed to both sides of each. The other methods were run only at the first site and r²SCAN's one or two highest tops, so they can miss their own highest. It's that atom's own barrier, with no field and no other defect. The charge is the whole cell's, and the barrier has no correction for its images. The film's strain energy is that of its atoms as they stand, with the guest taken away, over the untouched film. Its lasting change compares the last site with the first, each emptied and relaxed. Two of the film's atoms count as bonded up to 0.33 Å over their covalent radii's sum, unless both are Si, Ge, B or P and they share two or more N, O or C neighbours. A bond is listed as broken or made only if their distance also changes by over 0.5 Å, and a metal's contacts with metals, Si or Ge aren't listed.", "this_charge's_mean_energy_over_the_stablest_at_mid-gap_eV": {"r²SCAN": 0.0, "HSE06": 0.0}, "mean_barrier_eV": {"r²SCAN": 2.52, "r²SCAN+rVV10": 2.47, "PBEsol": 2.35, "HSE06": 2.66, "DD-PBE0": 2.77}, "methods_spread_percent_of_r²SCAN's": 17, "methods_agree_on_the_cells'_order": true, "rates": {"about": "log₁₀ of the rate a second of such a move, from each method's mean barrier, with an assumed prefactor of 10¹³ a second, no field, and the film and the charge unchanged. An error of 0.2 eV is 1.5 powers of ten at 400 °C.", "100 °C": {"r²SCAN": -21.0, "r²SCAN+rVV10": -20.4, "PBEsol": -18.7, "HSE06": -22.9, "DD-PBE0": -24.4, "r²SCAN's_slowest_and_fastest_cells": [-23.6, -18.4]}, "400 °C": {"r²SCAN": -5.9, "r²SCAN+rVV10": -5.5, "PBEsol": -4.6, "HSE06": -6.9, "DD-PBE0": -7.7, "r²SCAN's_slowest_and_fastest_cells": [-7.3, -4.4]}}, "by_cell": {"cell 1": {"search": "7 paths that a learned potential proposed, 155 pulls and 8 bands met 133 sites and 27 converged saddles, in 8,600 force calls, of which the last 3,886 gained little or nothing.", "barrier_eV": {"r²SCAN": 2.71, "r²SCAN+rVV10": 2.68, "PBEsol": 2.48, "HSE06": 2.83, "DD-PBE0": 2.92}, "r²SCAN": {"lowest_site": {"film's_bonds_changed": {"broken": {"Zn–O": 9}, "made": {"Zn–O": 7}}, "neighbours_Å": "O 1.92, O 1.94, O 1.97, O 2.09, O 2.20", "guest's_Bader_charge_e": 1.31, "cell's_moment_μB": 2.0, "guest's_Hirshfeld_moment_μB": 1.68, "highest_filled_level": {"over_the_film's_valence_edge_eV": 0.15, "share_on_the_guest": 0.7}, "film's_strain_energy_eV": 4.03, "atoms_within_3.6_Å_of_the_guest_xyz": "O 0.67 -1.75 -0.42; O -0.89 0.21 -1.72; O 0.96 0.56 1.62; O -1.50 -0.05 1.45; O -0.66 2.10 -0.08; Si -0.37 0.44 2.58; Si -1.51 1.66 -1.39; O 2.28 -0.29 -2.11; Zn 1.03 3.00 -0.14; Zn -2.65 1.52 1.14; Si 0.43 -3.28 -0.05; Zn 2.78 0.08 1.85; Zn -0.87 -0.93 -3.20; O -3.07 1.43 -0.90"}, "highest_top": {"distance_from_the_lowest_site_Å": 2.0, "film's_bonds_changed_since_then": {"broken": {"Zn–O": 4}, "made": {"Zn–O": 4}}, "neighbours_Å": "O 2.00, O 2.04, O 2.08, O 2.09, O 2.15, Si 2.32", "guest's_Bader_charge_e": 1.25, "cell's_moment_μB": 2.0, "guest's_Hirshfeld_moment_μB": 1.64, "highest_filled_level": {"over_the_film's_valence_edge_eV": -0.44, "share_on_the_guest": 0.25}, "lowest_empty_level": {"over_the_film's_valence_edge_eV": 1.89, "share_on_the_guest": 0.81}, "film's_strain_energy_eV": 5.13, "atoms_within_3.6_Å_of_the_guest_xyz": "O 0.30 -0.53 -1.90; O 0.45 -1.98 0.15; O -0.10 0.64 1.98; O 0.81 1.93 0.05; O -1.66 1.37 0.10; Si -0.47 1.99 1.09; Si 0.25 -2.12 -1.48; Zn 2.12 -0.10 -2.08; O 2.65 -0.03 1.40; O -2.70 -1.39 0.22; Zn 2.68 1.68 0.36; Zn -1.01 -0.59 3.12; Zn 0.54 -2.60 2.09; Zn -3.52 0.35 0.27"}, "hops": [{"top_eV": 2.71, "neighbours_at_the_top_Å": "O 2.00, O 2.04, O 2.08, O 2.09, O 2.15, Si 2.32", "next_site_eV": 0.72, "neighbours_there_Å": "O 1.95, O 2.00, O 2.00, O 2.02, O 2.05", "guest_moves_Å": 3.1, "film's_largest_move_Å": 3.2, "lesser_sites_passed": 6}, {"top_eV": 2.12, "neighbours_at_the_top_Å": "O 1.97, O 2.00, O 2.04, O 2.22, O 2.31, Zn 2.50", "next_site_eV": 0.23, "neighbours_there_Å": "O 1.99, O 2.00, O 2.01, O 2.10, O 2.23", "guest_moves_Å": 4.3, "film's_largest_move_Å": 1.2, "lesser_sites_passed": 3}, {"top_eV": 1.52, "neighbours_at_the_top_Å": "O 1.86, O 1.93, O 2.02, O 2.05", "next_site_eV": 0.88, "neighbours_there_Å": "O 1.90, O 1.92, O 1.98, O 2.10, O 2.31", "guest_moves_Å": 2.6, "film's_largest_move_Å": 2.1, "lesser_sites_passed": 1}, {"top_eV": 1.54, "neighbours_at_the_top_Å": "O 1.94, O 1.99, O 2.00, O 2.18, O 2.22, O 2.36, Zn 2.37", "next_site_eV": 0.49, "neighbours_there_Å": "O 1.89, O 1.94, O 2.00, O 2.03, O 2.41, Zn 2.71", "guest_moves_Å": 0.8, "film's_largest_move_Å": 2.8, "lesser_sites_passed": 3}, {"top_eV": 1.85, "neighbours_at_the_top_Å": "O 1.92, O 1.95, O 1.99, O 2.29, O 2.30, Si 2.32, Zn 2.53", "next_site_eV": 0.7, "neighbours_there_Å": "O 1.89, O 1.98, O 1.99, O 2.02, O 2.42, Zn 2.84", "guest_moves_Å": 3.5, "film's_largest_move_Å": 2.4, "lesser_sites_passed": 3}, {"top_eV": 1.69, "neighbours_at_the_top_Å": "O 1.87, O 2.07, O 2.30, O 2.36, Zn 2.76", "next_site_eV": 0.76, "neighbours_there_Å": "O 1.96, O 1.99, O 2.02, O 2.09", "guest_moves_Å": 4.5, "film's_largest_move_Å": 1.5, "lesser_sites_passed": 3}], "film's_bonds_changed_at_the_end": {"broken": {"Zn–O": 10}, "made": {"Zn–O": 8}}, "lasting_change_in_the_film_eV": -1.32}}, "cell 2": {"search": "5 paths that a learned potential proposed, 369 pulls and 14 bands met 207 sites and 36 converged saddles, in 15,351 force calls, of which the last 3,992 gained little or nothing. It had gone on from a lower site that was found after it first ended.", "barrier_eV": {"r²SCAN": 2.32, "r²SCAN+rVV10": 2.27, "PBEsol": 2.21, "HSE06": 2.5, "DD-PBE0": 2.61}, "r²SCAN": {"lowest_site": {"film's_bonds_changed": {"broken": {"Zn–O": 22}, "made": {"Zn–O": 17}}, "neighbours_Å": "O 1.96, O 2.02, O 2.03, O 2.08, O 2.29", "guest's_Bader_charge_e": 1.31, "cell's_moment_μB": 2.0, "guest's_Hirshfeld_moment_μB": 1.7, "highest_filled_level": {"over_the_film's_valence_edge_eV": -0.12, "share_on_the_guest": 0.61}, "film's_strain_energy_eV": 3.19, "atoms_within_3.6_Å_of_the_guest_xyz": "O 1.00 1.48 0.79; O -0.74 0.93 -1.63; O 0.19 -1.79 -0.95; O -1.45 0.24 1.47; O 1.55 -0.89 1.44; Si 2.22 0.65 1.48; Si -2.18 -1.23 1.33; Zn 1.70 -2.34 0.10; O -1.02 -2.32 1.65; O -2.86 -1.05 -0.14; Si -1.25 2.50 -1.54; Zn -2.95 1.12 0.58; Zn -1.78 -0.34 -2.66; Zn 0.44 -1.71 2.79; Zn 0.28 3.20 1.18; Si -0.06 -2.53 -2.37"}, "highest_top": {"distance_from_the_lowest_site_Å": 5.0, "film's_bonds_changed_since_then": {"broken": {"Zn–O": 4}, "made": {"Zn–O": 7}}, "neighbours_Å": "O 1.88, O 2.01, O 2.01, Zn 2.51", "guest's_Bader_charge_e": 1.31, "cell's_moment_μB": 2.0, "guest's_Hirshfeld_moment_μB": 1.7, "lowest_empty_level": {"over_the_film's_valence_edge_eV": 1.23, "share_on_the_guest": 0.87}, "film's_strain_energy_eV": 3.59, "atoms_within_3.6_Å_of_the_guest_xyz": "O 0.22 0.55 -1.79; O 0.22 0.40 1.95; O -0.51 -1.90 -0.42; Zn -0.65 -1.58 1.85; O -1.03 2.30 -0.05; Zn 0.68 2.30 -0.91; O -2.21 -0.55 1.34; O 2.13 -1.68 0.34; O 2.22 1.61 0.02; Zn 2.19 1.16 1.89; Zn -3.12 0.52 -0.21; Si 0.47 -0.26 -3.17; Si -1.91 -2.39 -1.19; Zn 1.17 -3.08 -0.64; O -2.97 -1.17 -1.33; O 1.29 -1.63 -2.81; Si -0.18 1.20 3.36"}, "hops": [{"top_eV": 1.07, "neighbours_at_the_top_Å": "O 1.91, O 1.92, O 2.06, O 2.13", "next_site_eV": 0.04, "neighbours_there_Å": "O 1.94, O 1.97, O 2.03, O 2.16", "guest_moves_Å": 0.2, "film's_largest_move_Å": 1.2, "lesser_sites_passed": 3}, {"top_eV": 2.27, "neighbours_at_the_top_Å": "O 1.93, O 1.96, O 2.07, O 2.45, O 2.45", "next_site_eV": 1.23, "neighbours_there_Å": "O 2.00, O 2.02, O 2.02, O 2.04, O 2.18", "guest_moves_Å": 4.1, "film's_largest_move_Å": 0.4, "lesser_sites_passed": 1}, {"top_eV": 2.32, "neighbours_at_the_top_Å": "O 1.88, O 2.01, O 2.01, Zn 2.51", "next_site_eV": 0.71, "neighbours_there_Å": "O 1.98, O 1.99, O 2.06, O 2.08, O 2.12", "guest_moves_Å": 3.0, "film's_largest_move_Å": 2.5, "lesser_sites_passed": 1}, {"top_eV": 1.93, "top_is": "the highest point of a pull or a band, as no saddle converged", "neighbours_at_the_top_Å": "O 1.88, O 1.96, O 2.02, O 2.13", "next_site_eV": 0.7, "neighbours_there_Å": "O 2.03, O 2.04, O 2.08, O 2.13, O 2.16", "guest_moves_Å": 2.4, "film's_largest_move_Å": 2.0}, {"top_eV": 1.53, "top_is": "the highest point of a pull or a band, as no saddle converged", "neighbours_at_the_top_Å": "O 1.88, O 1.91, O 1.94", "next_site_eV": 0.76, "neighbours_there_Å": "O 1.90, O 1.94, O 2.01, O 2.16", "guest_moves_Å": 1.5, "film's_largest_move_Å": 1.1}, {"top_eV": 1.93, "neighbours_at_the_top_Å": "O 1.84, O 1.92, O 2.12, O 2.39, Zn 2.70", "next_site_eV": 0.71, "neighbours_there_Å": "O 1.95, O 1.96, O 1.96, O 1.96, O 2.46", "guest_moves_Å": 2.5, "film's_largest_move_Å": 3.0, "lesser_sites_passed": 1}], "film's_bonds_changed_at_the_end": {"broken": {"Zn–O": 18}, "made": {"Zn–O": 19}}, "lasting_change_in_the_film_eV": -0.44}}}, "run_times": ["further relaxations at one charge, in r²SCAN at the searches' cutoff, in our DFT code, 2 runs (113 atoms): 145 to 165 s each on one H100.", "a stretch of the search for hops, in r²SCAN at the searches' cutoff, in our DFT code, 5 runs (113 atoms): 977 to 2,030 s each on one H100.", "searches for saddles and their ends with a learned potential, and not DFT, 4 runs (113 atoms): 250 to 503 s each on one shared H100.", "saddles from proposed paths, in r²SCAN at the searches' cutoff, in our DFT code, 2 runs (113 atoms): 317 to 370 s each on one H100.", "bands that could complete a lower chain, in r²SCAN at the searches' cutoff, in our DFT code, 2 runs (113 atoms): 70 to 78 s each on one H100.", "single points in r²SCAN, with the search for lower states, in our DFT code, 9 runs (112 to 113 atoms): 94 to 962 s each on 8 vCPUs (AMD EPYC 9755, Intel Xeon 6975P-C).", "single points in r²SCAN, then r²SCAN+rVV10, then PBEsol, with the search for lower states, in our DFT code, 5 runs (113 atoms): 187 to 476 s each on 8 vCPUs (AMD EPYC 9755).", "single points in HSE06, then DD-PBE0, with the search for lower states, in our DFT code, 5 runs (113 atoms): 30 to 50 s each on one H100.", "relaxations of the film with the guest taken out, in r²SCAN at the searches' cutoff, in our DFT code, 3 runs (112 atoms): 366 to 825 s each on 4 vCPUs (AMD EPYC 9755)."]}